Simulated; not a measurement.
{"material": "monolayer BiOBr on Td-WTe₂", "family": "contacts to monolayer semiconductors", "design": {"channel": "BiOBr", "contact": "Td-WTe2", "face": null}, "system": "monolayer BiOBr on Td-WTe₂", "channel": "BiOBr", "contact": "Td-WTe₂", "contact_structure": "Td, of 1T′ sheets", "contact_face": "(001)", "method": "One unstrained sheet on a slab of the contact, relaxed in r²SCAN+rVV10 by our DFT code, with 0.1 eV of Gaussian smearing, from a structure that the learned potential PET-MAD had chosen and relaxed. The Fermi level and the electrostatic potential are from r²SCAN+rVV10 single points in our DFT code. The work of separation is from r²SCAN+rVV10 single points on the whole and its two parts, in our DFT code. The free sheet's HSE06 band edges, from our DFT code, with spin–orbit shifts from HSE06 runs with and without the coupling in our DFT code, are placed by the electrostatic potential at the sheet's innermost atoms. The values are the cells' weighted mean. The check against measurements used spin–orbit shifts from r²SCAN+rVV10 in VASP, and wasn't repeated with the shifts that are used here.", "check_against_measurements": {"summary": "Against published spectra of 18 monolayers on clean conductors (such as those of Bruix et al.), hole barriers were 0.20 eV off (root mean square, and 0.64 at worst), and the change from one channel to another 0.13 eV off, while three monolayer transistors' electron barriers (Xing et al. and Liu et al.) were 0.16 to 0.63 eV under the calculated ones. The change from one contact to another is much less sure: in those spectra it was 0.23 eV off, no better than predicting no change (0.20), and in devices, mostly of thicker flakes that were calculated as one sheet, it was 0.34 eV off against 0.42, a gain that rests on one laboratory's series, with only 5 of 14 large calculated changes measured at half their size or more. One more measured contact gave no result, as its relaxation didn't settle. A later comparison, with one spectrum each of MoSSe, WSSe, PtTe₂, phosphorene, arsenene and PbI₂ (such as that of Sakano et al.), was worse: their hole barriers were 0.38 eV off (0.73 for phosphorene), and a change of channel 0.41 eV, against 0.73 for predicting none. Beyond those, only the dichalcogenides of Mo and W, PtSe₂, InSe and GaSe were compared. The other properties, the metallic compounds and most of the other contacts weren't.", "properties": {"electron barrier": {"bar": "missed, with an error of 0.23 eV in a change of contact in spectra, against 0.20 for predicting no change, though it met the bar in devices and, over all the spectra, for a change of channel", "least_change_taken_as_resolved": "0.45 eV"}, "hole barrier": {"bar": "missed, with an error of 0.23 eV in a change of contact in spectra, against 0.20 for predicting no change, though it met the bar in devices and, over all the spectra, for a change of channel", "least_change_taken_as_resolved": "0.45 eV"}}, "failed": {"a barrier's change between two contacts, against spectra": "an error in a change of 0.23 eV, against a bar of 0.40 and 0.20 for predicting no change, though it beat that against devices"}}, "limits": "This is an ideal, clean and static contact to an undoped sheet, unlike a metal that is evaporated straight onto one. The free sheet's edges are moved rigidly, which leaves out the contact's screening of the gap and the mixing of their states. Barriers read from transistors can be far lower. Only pure Fe, Co and Ni have spin, and no charge density wave is looked for, though a contact's free top layer can relax into one. The sheet can shift one thin slab's work function by up to about 0.3 eV.", "caution": "Some of these results are doubtful; see the notes after them.", "definitions": "The electron barrier is the sheet's conduction edge less the Fermi level, and the hole barrier the Fermi level less its valence edge. The spacing is between the two facing planes of atoms. The work of separation parts the two without letting either relax.", "free_sheet": {"structure": "matlockite type", "lattice_A": [3.898, 3.898], "ionisation_energy_eV": 7.879, "electron_affinity_eV": 4.886}, "values": {"electron_barrier_eV": -0.272, "hole_barrier_eV": 3.265, "work_function_of_slab_underside_eV": 4.441, "vacuum_level_change_on_adding_sheet_eV": 0.201, "rigid_work_of_separation_J_per_m2": 0.218, "spacing_between_outer_planes_A": 3.439}, "cells": [{"contact_thickness": "2 layers", "contact_strains": [0.0433, -0.0419], "area_A2": 197.57, "weight": 1, "values": {"electron_barrier_eV": -0.272, "hole_barrier_eV": 3.265, "work_function_of_slab_underside_eV": 4.441, "vacuum_level_change_on_adding_sheet_eV": 0.201, "rigid_work_of_separation_J_per_m2": 0.218, "spacing_between_outer_planes_A": 3.439}, "largest_force_eV_per_A": 0.019, "structure_from_learned_potential": {"cell_A": [[3.898, 11.695, 0.0], [-15.594, 3.898, 0.0], [0.0, 0.0, 34.843]], "symbols": ["Bi", "Br", "Bi", "O", "O", "Br", "Bi", "Br", "Bi", "O", "O", "Br", "Bi", "Br", "Bi", "O", "O", "Br", "Bi", "Br", "Bi", "O", "O", "Br", "Bi", "Br", "Bi", "O", "O", "Br", "Bi", "Br", "Bi", "O", "O", "Br", "Bi", "Br", "Bi", "O", "O", "Br", "Bi", "Br", "Bi", "O", "O", "Br", "Bi", "Br", "Bi", "O", "O", "Br", "Bi", "Br", "Bi", "O", "O", "Br", "Bi", "Br", "Bi", "O", "O", "Br", "Bi", "Br", "Bi", "O", "O", "Br", "Bi", "Br", "Bi", "O", "O", "Br", "Te", "Te", "Te", "Te", "Te", "Te", "Te", "Te", "Te", "Te", "Te", "Te", "Te", "Te", "Te", "Te", "Te", "Te", "W", "W", "W", "W", "W", "W", "W", "W", "W", "W", "W", "W", "W", "W", "W", "W", "W", "W", "Te", "Te", "Te", "Te", "Te", "Te", "Te", "Te", "Te", "Te", "Te", "Te", "Te", "Te", "Te", "Te", "Te", "Te", "Te", "Te", "Te", "Te", "Te", "Te", "Te", "Te", "Te", "Te", "Te", "Te", "Te", "Te", "Te", "Te", "Te", "Te", "W", "W", "W", "W", "W", "W", "W", "W", "W", "W", "W", "W", "W", "W", "W", "W", "W", "W", "Te", "Te", "Te", "Te", "Te", "Te", "Te", "Te", "Te", "Te", "Te", "Te", "Te", "Te", "Te", "Te", "Te", "Te"], "positions_A": [[-13.503, 4.695, 26.239], [-11.551, 6.642, 27.842], [-11.556, 6.644, 23.742], [-13.504, 6.642, 24.976], [-11.552, 4.699, 24.978], [-13.522, 4.674, 22.124], [-13.502, 8.593, 26.24], [-11.557, 10.542, 27.842], [-11.554, 10.544, 23.74], [-13.506, 10.534, 24.974], [-11.553, 8.592, 24.982], [-13.492, 8.566, 22.071], [-13.506, 12.491, 26.23], [-11.56, 14.442, 27.838], [-11.552, 14.437, 23.738], [-13.508, 14.438, 24.967], [-11.55, 12.49, 24.981], [-13.478, 12.453, 22.142], [-9.602, 4.693, 26.231], [-7.648, 6.642, 27.827], [-7.662, 6.643, 23.721], [-9.6, 6.644, 24.972], [-7.655, 4.694, 24.954], [-9.622, 4.728, 22.063], [-9.6, 8.593, 26.236], [-7.647, 10.538, 27.833], [-7.662, 10.545, 23.732], [-9.6, 10.547, 24.981], [-7.651, 8.591, 24.967], [-9.591, 8.633, 22.135], [-9.602, 12.492, 26.244], [-7.65, 14.44, 27.837], [-7.662, 14.439, 23.733], [-9.605, 14.44, 24.98], [-7.658, 12.497, 24.974], [-9.608, 12.5, 22.069], [-5.704, 4.692, 26.212], [-3.759, 6.637, 27.818], [-3.76, 6.639, 23.709], [-5.703, 6.64, 24.95], [-3.759, 4.689, 24.946], [-5.714, 4.696, 22.061], [-5.705, 8.591, 26.218], [-3.754, 10.539, 27.818], [-3.76, 10.534, 23.71], [-5.702, 10.539, 24.961], [-3.758, 8.588, 24.943], [-5.716, 8.599, 22.055], [-5.701, 12.489, 26.221], [-3.753, 14.438, 27.821], [-3.763, 14.441, 23.717], [-5.703, 14.445, 24.964], [-3.756, 12.491, 24.949], [-5.75, 12.514, 22.122], [-1.81, 0.793, 26.225], [0.132, 2.744, 27.833], [0.144, 2.741, 23.728], [-1.814, 2.74, 24.956], [0.139, 0.795, 24.975], [-1.799, 0.775, 22.06], [-1.813, 4.689, 26.219], [0.133, 6.64, 27.828], [0.144, 6.633, 23.727], [-1.812, 6.637, 24.953], [0.141, 4.69, 24.967], [-1.787, 4.687, 22.076], [-1.809, 8.588, 26.214], [0.133, 10.536, 27.822], [0.14, 10.536, 23.716], [-1.811, 10.537, 24.948], [0.137, 8.588, 24.96], [-1.802, 8.602, 22.061], [-1.811, 12.487, 26.211], [0.134, 14.436, 27.818], [0.141, 14.43, 23.71], [-1.809, 14.437, 24.946], [0.138, 12.487, 24.948], [-1.817, 12.476, 22.056], [1.573, 9.102, 18.648], [-4.876, 12.092, 18.649], [-0.996, 6.902, 18.661], [-7.505, 9.953, 18.69], [-3.604, 4.745, 18.67], [0.301, -0.458, 18.681], [-10.103, 7.761, 18.65], [-6.209, 2.589, 18.66], [-12.694, 5.622, 18.664], [-10.767, 11.467, 18.099], [-1.66, 10.61, 18.077], [2.234, 5.417, 18.076], [-4.258, 8.431, 18.093], [-0.364, 3.235, 18.102], [-8.154, 13.635, 18.107], [-6.859, 6.274, 18.103], [-2.969, 1.073, 18.084], [-9.464, 4.104, 18.068], [3.332, 9.64, 16.681], [-3.155, 12.678, 16.665], [0.734, 7.479, 16.666], [-5.775, 10.486, 16.682], [-1.87, 5.296, 16.68], [-13.557, 4.004, 16.69], [-8.351, 8.346, 16.689], [-4.463, 3.14, 16.675], [-10.971, 6.167, 16.662], [0.646, 10.436, 16.485], [-5.851, 13.453, 16.504], [-1.948, 8.267, 16.503], [-8.448, 11.298, 16.519], [-4.554, 6.092, 16.507], [-0.65, 0.897, 16.514], [-11.046, 9.133, 16.502], [-7.143, 3.945, 16.499], [-13.648, 6.969, 16.505], [-12.544, 11.194, 15.102], [-3.455, 10.318, 15.111], [0.444, 5.122, 15.108], [-6.05, 8.148, 15.109], [-2.146, 2.95, 15.11], [-9.943, 13.35, 15.122], [-8.645, 6.0, 15.108], [-0.85, 12.495, 15.089], [-11.254, 3.816, 15.104], [2.399, 10.989, 14.516], [-8.016, 2.337, 14.517], [-0.216, 8.825, 14.507], [-6.71, 11.846, 14.525], [-2.811, 6.654, 14.525], [-14.502, 5.352, 14.529], [-9.3, 9.69, 14.528], [-5.403, 4.489, 14.514], [-11.913, 7.533, 14.513], [-11.793, 12.908, 11.156], [-2.696, 12.042, 11.156], [1.202, 6.844, 11.156], [-5.295, 9.876, 11.156], [-1.397, 4.678, 11.156], [-13.092, 3.378, 11.156], [-7.894, 7.71, 11.156], [-3.996, 2.512, 11.156], [-10.493, 5.544, 11.156], [0.574, 10.496, 10.564], [-5.923, 13.528, 10.564], [-2.025, 8.33, 10.564], [-8.522, 11.363, 10.564], [-4.624, 6.165, 10.564], [-0.725, 0.967, 10.564], [-11.121, 9.197, 10.564], [-7.222, 3.999, 10.564], [-13.72, 7.031, 10.564], [2.118, 8.438, 9.16], [-4.379, 11.47, 9.16], [-0.48, 6.272, 9.16], [-6.978, 9.304, 9.16], [-3.079, 4.106, 9.16], [-10.876, 14.502, 9.16], [-9.577, 7.138, 9.16], [-5.678, 1.94, 9.16], [-12.176, 4.972, 9.16], [-10.791, 11.572, 8.994], [-1.694, 10.706, 8.994], [-13.39, 9.406, 8.994], [-4.294, 8.54, 8.994], [-0.395, 3.342, 8.994], [-8.192, 13.738, 8.994], [-6.892, 6.374, 8.994], [-2.994, 1.176, 8.994], [-9.491, 4.208, 8.994], [2.448, 10.814, 7.58], [-7.948, 2.15, 7.58], [-0.151, 8.648, 7.58], [-6.648, 11.68, 7.58], [-2.75, 6.482, 7.58], [-14.445, 5.182, 7.58], [-9.247, 9.514, 7.58], [-5.349, 4.316, 7.58], [-11.846, 7.348, 7.58], [-12.471, 10.996, 7.0], [-3.374, 10.13, 7.0], [0.524, 4.932, 7.0], [-5.973, 7.964, 7.0], [-2.075, 2.766, 7.0], [-9.872, 13.162, 7.0], [-8.572, 5.798, 7.0], [-0.775, 12.296, 7.0], [-11.171, 3.633, 7.0]]}, "structure_after_dft": {"cell_A": [[3.898, 11.695, 0.0], [-15.594, 3.898, 0.0], [0.0, 0.0, 34.843]], "symbols": ["Bi", "Br", "Bi", "O", "O", "Br", "Bi", "Br", "Bi", "O", "O", "Br", "Bi", "Br", "Bi", "O", "O", "Br", "Bi", "Br", "Bi", "O", "O", "Br", "Bi", "Br", "Bi", "O", "O", "Br", "Bi", "Br", "Bi", "O", "O", "Br", "Bi", "Br", "Bi", "O", "O", "Br", "Bi", "Br", "Bi", "O", "O", "Br", "Bi", "Br", "Bi", "O", "O", "Br", "Bi", "Br", "Bi", "O", "O", "Br", "Bi", "Br", "Bi", "O", "O", "Br", "Bi", "Br", "Bi", "O", "O", "Br", "Bi", "Br", "Bi", "O", "O", "Br", "Te", "Te", "Te", "Te", "Te", "Te", "Te", "Te", "Te", "Te", "Te", "Te", "Te", "Te", "Te", "Te", "Te", "Te", "W", "W", "W", "W", "W", "W", "W", "W", "W", "W", "W", "W", "W", "W", "W", "W", "W", "W", "Te", "Te", "Te", "Te", "Te", "Te", "Te", "Te", "Te", "Te", "Te", "Te", "Te", "Te", "Te", "Te", "Te", "Te", "Te", "Te", "Te", "Te", "Te", "Te", "Te", "Te", "Te", "Te", "Te", "Te", "Te", "Te", "Te", "Te", "Te", "Te", "W", "W", "W", "W", "W", "W", "W", "W", "W", "W", "W", "W", "W", "W", "W", "W", "W", "W", "Te", "Te", "Te", "Te", "Te", "Te", "Te", "Te", "Te", "Te", "Te", "Te", "Te", "Te", "Te", "Te", "Te", "Te"], "positions_A": [[-13.499, 4.704, 26.129], [-11.544, 6.652, 27.717], [-11.546, 6.65, 23.632], [-13.499, 6.649, 24.87], [-11.548, 4.707, 24.88], [-13.508, 4.676, 22.056], [-13.496, 8.6, 26.125], [-11.552, 10.545, 27.717], [-11.542, 10.552, 23.633], [-13.499, 10.542, 24.873], [-11.546, 8.595, 24.882], [-13.484, 8.582, 22.006], [-13.501, 12.499, 26.12], [-11.558, 14.452, 27.712], [-11.54, 14.447, 23.628], [-13.5, 14.447, 24.867], [-11.543, 12.495, 24.883], [-13.466, 12.465, 22.075], [-9.595, 4.702, 26.124], [-7.635, 6.647, 27.707], [-7.647, 6.654, 23.614], [-9.593, 6.652, 24.872], [-7.645, 4.704, 24.86], [-9.611, 4.722, 22.008], [-9.593, 8.598, 26.131], [-7.634, 10.546, 27.716], [-7.651, 10.553, 23.631], [-9.593, 10.553, 24.888], [-7.642, 8.598, 24.874], [-9.576, 8.628, 22.077], [-9.597, 12.499, 26.139], [-7.64, 14.454, 27.717], [-7.652, 14.446, 23.63], [-9.601, 14.446, 24.884], [-7.652, 12.505, 24.884], [-9.596, 12.499, 22.014], [-5.692, 4.704, 26.105], [-3.745, 6.647, 27.696], [-3.751, 6.655, 23.599], [-5.691, 6.653, 24.853], [-3.748, 4.701, 24.842], [-5.706, 4.711, 22.002], [-5.694, 8.602, 26.116], [-3.741, 10.553, 27.7], [-3.748, 10.548, 23.609], [-5.693, 10.551, 24.871], [-3.747, 8.601, 24.85], [-5.703, 8.611, 21.999], [-5.693, 12.501, 26.12], [-3.739, 14.449, 27.702], [-3.751, 14.456, 23.613], [-5.695, 14.456, 24.87], [-3.747, 12.505, 24.858], [-5.738, 12.519, 22.076], [-1.803, 0.804, 26.111], [0.137, 2.753, 27.706], [0.151, 2.752, 23.61], [-1.805, 2.751, 24.85], [0.146, 0.804, 24.869], [-1.793, 0.79, 21.999], [-1.805, 4.7, 26.105], [0.138, 6.65, 27.702], [0.152, 6.642, 23.614], [-1.802, 6.65, 24.851], [0.149, 4.698, 24.859], [-1.78, 4.699, 22.002], [-1.798, 8.598, 26.107], [0.142, 10.552, 27.699], [0.148, 10.551, 23.608], [-1.8, 10.551, 24.853], [0.147, 8.598, 24.858], [-1.802, 8.621, 22.005], [-1.801, 12.502, 26.106], [0.144, 14.454, 27.694], [0.15, 14.445, 23.597], [-1.797, 14.45, 24.847], [0.147, 12.5, 24.847], [-1.808, 12.489, 21.994], [1.537, 9.195, 18.567], [-4.916, 12.195, 18.571], [-1.028, 6.999, 18.588], [-7.543, 10.045, 18.606], [-3.642, 4.845, 18.596], [0.26, -0.362, 18.605], [-10.149, 7.862, 18.569], [-6.25, 2.683, 18.583], [-12.724, 5.721, 18.581], [-10.81, 11.631, 18.01], [-1.7, 10.774, 17.995], [2.195, 5.58, 17.991], [-4.297, 8.598, 18.013], [-0.399, 3.401, 18.019], [-8.192, 13.798, 18.019], [-6.907, 6.436, 18.013], [-3.012, 1.24, 18.004], [-9.503, 4.272, 17.986], [3.281, 9.762, 16.602], [-3.211, 12.792, 16.586], [0.678, 7.592, 16.59], [-5.823, 10.612, 16.607], [-1.921, 5.418, 16.609], [-13.616, 4.12, 16.615], [-8.415, 8.46, 16.608], [-4.518, 3.263, 16.605], [-11.018, 6.287, 16.578], [0.607, 10.562, 16.422], [-5.886, 13.583, 16.436], [-1.988, 8.39, 16.443], [-8.49, 11.421, 16.452], [-4.591, 6.221, 16.447], [-0.69, 1.024, 16.453], [-11.087, 9.258, 16.43], [-7.188, 4.063, 16.432], [-13.685, 7.093, 16.437], [-12.597, 11.283, 15.042], [-3.505, 10.404, 15.051], [0.391, 5.208, 15.05], [-6.1, 8.239, 15.057], [-2.199, 3.042, 15.058], [-9.995, 13.44, 15.06], [-8.695, 6.085, 15.041], [-0.9, 12.585, 15.038], [-11.306, 3.903, 15.048], [2.335, 11.147, 14.448], [-8.075, 2.485, 14.442], [-0.28, 8.978, 14.441], [-6.773, 12.0, 14.457], [-2.872, 6.807, 14.458], [-14.567, 5.504, 14.46], [-9.363, 9.845, 14.452], [-5.466, 4.646, 14.45], [-11.976, 7.684, 14.438], [-11.793, 12.908, 11.385], [-2.696, 12.042, 11.385], [1.202, 6.844, 11.385], [-5.295, 9.876, 11.385], [-1.397, 4.678, 11.385], [-13.092, 3.378, 11.385], [-7.894, 7.71, 11.385], [-3.996, 2.512, 11.385], [-10.493, 5.544, 11.385], [0.574, 10.496, 10.776], [-5.923, 13.528, 10.776], [-2.025, 8.33, 10.776], [-8.522, 11.363, 10.776], [-4.624, 6.165, 10.776], [-0.725, 0.967, 10.776], [-11.121, 9.197, 10.776], [-7.222, 3.999, 10.776], [-13.72, 7.031, 10.776], [2.118, 8.438, 9.394], [-4.379, 11.47, 9.394], [-0.48, 6.272, 9.394], [-6.978, 9.304, 9.394], [-3.079, 4.106, 9.394], [-10.876, 14.502, 9.394], [-9.577, 7.138, 9.394], [-5.678, 1.94, 9.394], [-12.176, 4.972, 9.394], [-10.791, 11.572, 9.22], [-1.694, 10.706, 9.22], [-13.39, 9.406, 9.22], [-4.294, 8.54, 9.22], [-0.395, 3.342, 9.22], [-8.192, 13.738, 9.22], [-6.892, 6.374, 9.22], [-2.994, 1.176, 9.22], [-9.491, 4.208, 9.22], [2.448, 10.814, 7.829], [-7.948, 2.15, 7.829], [-0.151, 8.648, 7.829], [-6.648, 11.68, 7.829], [-2.75, 6.482, 7.829], [-14.445, 5.182, 7.829], [-9.247, 9.514, 7.829], [-5.349, 4.316, 7.829], [-11.846, 7.348, 7.829], [-12.471, 10.996, 7.232], [-3.374, 10.13, 7.232], [0.524, 4.932, 7.232], [-5.973, 7.964, 7.232], [-2.075, 2.766, 7.232], [-9.872, 13.162, 7.232], [-8.572, 5.798, 7.232], [-0.775, 12.296, 7.232], [-11.171, 3.633, 7.232]]}}], "notes_on_the_results": {"notes": ["in the slab's own method the sheet's conduction edge lies at −0.09 eV from the Fermi level, so with 0.1 eV of smearing electrons enter that band and hold the Fermi level there; the electron barrier uses HSE06's edge with its spin–orbit shift, which lies at −0.18 eV from that one", "a negative electron barrier means that there is none, and its size is overstated, by up to 0.18 eV, since in the slab's own method, which has no spin–orbit coupling, that band begins to fill so much later"]}, "run_times": ["starting structure from the learned potential PET-MAD (186 atoms): 98 s on 16 vCPUs (AMD EPYC).", "r²SCAN+rVV10 relaxation in our DFT code (186 atoms): 3,937 s on 60 vCPUs (AMD EPYC).", "r²SCAN+rVV10 single point in our DFT code (186 atoms): 698 s on 60 vCPUs (Intel Xeon).", "r²SCAN+rVV10 single points on the whole and its two parts in our DFT code (186 atoms): 564 s on 60 vCPUs (AMD EPYC).", "HSE06 run on the free sheet of BiOBr for its spin–orbit shifts, without the coupling, started from r²SCAN, in our DFT code (6 atoms): 557 s on 16 vCPUs (Intel Xeon).", "HSE06 run on the free sheet of BiOBr for its spin–orbit shifts, with the coupling, started from r²SCAN, in our DFT code (6 atoms): 3,389 s on 16 vCPUs (Intel Xeon)."]}